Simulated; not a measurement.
{"formula": "C2H5KN3O4PS", "space_group": "P-1", "property": "pair of antisites", "of": {"defect": "N and O on each other's sites", "charge": 0}, "method": {"name": "r²SCAN+rVV10 supercell, relaxed in a fixed cell", "program": "dft", "known_error": "It wasn't checked against measurement; in our tests larger cells changed it by up to 0.52 eV, and may change it by more where the two atoms aren't neighbours or leave their sites."}, "notes": ["Two nearby atoms of unlike elements, from among N and O, were exchanged in a supercell of 102 atoms that repeats every 10.0 Å, and all atoms were relaxed in the fixed cell.", "Only the neutral defect was calculated, though in a crystal with a gap a charged one may cost less.", "An element's sites are numbered in the order in which the structure lists them.", "The remaining notes are on the crystal's structure and ground state.", "The gap in r²SCAN+rVV10 is typically 20 to 30% too narrow, by our tests."], "structure": {"cell": {"a": 5.978, "b": 6.793, "c": 10.458, "alpha": 87.25, "beta": 78, "gamma": 77.06}, "sites": [["K", "2i", 0.0198, 0.1759, 0.1774], ["C", "2i", 0.2878, 0.498, 0.3558], ["C", "2i", 0.3309, 0.7847, 0.4787], ["P", "2i", 0.4289, 0.2651, 0.769], ["O", "2i", 0.19, 0.355, 0.3599], ["O", "2i", 0.259, 0.8829, 0.5814], ["O", "2i", 0.3878, 0.7945, 0.9157], ["O", "2i", 0.4078, 0.8861, 0.1632], ["N", "2i", 0.2163, 0.6408, 0.4538], ["N", "2i", 0.4698, 0.5202, 0.2588], ["N", "2i", 0.4767, 0.1942, 0.6109], ["H", "2i", 0.067, 0.6329, 0.5226], ["H", "2i", 0.3845, 0.8009, 0.0094], ["H", "2i", 0.3932, 0.0842, 0.5918], ["H", "2i", 0.4568, 0.9093, 0.8811], ["H", "2i", 0.4846, 0.5895, 0.8133], ["S", "2i", 0.0966, 0.3173, 0.8498]], "relaxed_in": "r²SCAN+rVV10", "starting_structure": "a calculated one from the Materials Project"}, "values": {"energy_to_exchange_two_nearby_atoms_eV": 0.63}, "ground_state": {"method": "r²SCAN+rVV10", "program": "dft", "energy_above_hull_meV_per_atom": 83, "magnetic_order": "none"}, "notes_on_the_results": {"notes": ["The cheapest pair is N2–O3 (2.75 Å), whose exchange takes 0.63 eV.", "The mean distance to the atoms that were nearest to each site goes from 1.04 to 2.53 Å with O on N2's site (1 H) and from 0.98 to 1.01 Å with N on O3's site (2 H). The distances that shorten by 0.4 Å or more, to under 3.6 Å, are 1 H–N from 1.72 to 1.01 Å, 1 H–H from 2.28 to 1.63 Å, 1 H–H from 2.45 to 1.63 Å, 1 H–O from 3.23 to 2.47 Å, 1 H–P from 4.68 to 3.46 Å, 1 H–S from 4.36 to 3.43 Å and 7 more, which may include new bonds. In all, 2 H move by 1.0 to 1.4 Å.", "The crystal's gap in r²SCAN+rVV10 is 4.24 eV, and the swap leaves no level deep in it, and no free electrons or holes. Its empty levels lie down to about 0.2 eV under the conduction band, and its filled levels lie up to about 0.1 eV above the valence band.", "A learned potential (PET-OMat) gave DFT its first guess. It also pushed the atoms around this pair to look for other minima, and the lowest that it reached in that way led DFT to the same energy as another starting structure. Further pairs were relaxed only with that potential, which puts N2–O1 (2.27 Å), N1–O3 (4.84 Å), N3–O2 (2.29 Å) and 10 more higher, though it can misrank them. The relaxation kept any symmetry that the pair has, which may be all that stops its atoms from going back."]}, "run_times": {"this_property": ["The learned potential PET-OMat, relaxations of a supercell with an antisite pair (102 atoms, 14 defect positions): 5.6 min on 16 vCPUs (Intel Xeon).", "r²SCAN+rVV10 relaxation in a fixed cell, 3 runs (102 atoms, 8 k-points): from 38 s (7 steps) to 60 s (9 steps) on 16 vCPUs (AMD EPYC), summing to 2.4 min.", "r²SCAN+rVV10 single point, 7 runs: from 14 s (34 atoms, 54 k-points) to 71 s (102 atoms, 18 k-points) on 16 vCPUs, summing to 4.1 min.", "Together these used 3.2 vCPU-hours.", "Its runs, timed or not, include those on the perfect crystal."]}}